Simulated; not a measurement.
{"formula": "Ba2CuAsP", "space_group": "Cmc2_1", "property": "band gap", "method": {"name": "HSE06, without phonons or spin–orbit coupling", "program": "dft", "known_error": "In our tests HSE06 closed several narrow gaps, of up to 0.3 eV, and an optical one of 0.75 eV. A zero can also be false where the real crystal has a lower symmetry."}, "caution": "The crystal's structure or ground state is in some doubt; see the notes after the results.", "structure": {"cell": {"a": 4.093, "b": 17.841, "c": 7.988}, "sites": [["Ba", "4a", 0, 0.0204, 0], ["Ba", "4a", 0, 0.2503, 0.3946], ["Cu", "4a", 0, 0.3754, 0.0807], ["As", "4a", 0, 0.3939, 0.7845], ["P", "4a", 0, 0.1397, 0.7054]], "relaxed_in": "r²SCAN+rVV10", "starting_structure": "a calculated one from the Open Quantum Materials Database"}, "values": {"band_gap_eV": 0.0}, "ground_state": {"method": "r²SCAN+rVV10", "program": "dft", "energy_above_hull_meV_per_atom": 112, "band_gap_eV": 0.0, "magnetic_order": "none"}, "notes_on_the_results": {"notes": ["The remaining notes are on the crystal's structure and ground state.", "The crystal's relaxation moved far from the starting structure."]}, "run_times": {"this_property": ["HSE06 single point with band energies (10 atoms, 80 k-points, bands at 4 k-points): 79 s on 16 vCPUs (Intel Xeon)."]}}